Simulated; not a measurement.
{"subject": "A step of wet etching: the Si–H bond of SiH(SiH₃)F–H, attacked in water by OH⁻, with 3 further water molecules", "context": "The cluster is a free molecule that stands for one site of silicon, with no lattice to hold it. The etchant is met in TMAH, KOH and ammonia baths. Clusters and etchants are crossed systematically, so this needn't be a workable etch, and one step's rate isn't a film's etch rate.", "cluster_smiles": "F[SiH:1]([SiH3])[H:2]", "etchant_smiles": "[OH-:3]", "numbered_atoms": "1 is the centre, 2 leaves it, and 3 or an atom like it attacks. Protons on N, O, S and halogens are free to move, so the names are of the starting forms.", "total_charge": -1, "method": {"search": "A learned potential (OrbMol-v2), with a correction for the solvent that we fitted to DFT, searched at random for the complexes, intermediates and saddles, with protons passing directly or by way of the other molecules. It kept only paths on which the named etchant breaks the named bond, though a water may bind the centre too, and which leave the cluster's other bonds whole. So an attack by another of the molecules, on another bond or on a capping group may be faster. Most of that search ran on a quicker network that we taught to copy the potential, which then refined the lowest. All structures are closed shells, so no path by way of radicals, or of the solid's own electrons and holes, was searched.", "structures_and_vibrations": "B3LYP-D4 in PySCF, in a C-PCM continuum of water with SMD's radii (but at least 2 Å for metals), then converged the lowest candidates, followed each saddle downhill to both its ends by relaxations in short steps, and gave the vibrations, by differences of its forces. Its basis is def2-SVP on H to F, and def2-TZVP on heavier atoms without the main groups' f functions, with diffuse functions on N, chalcogens and halogens. Every structure, vibration and energy here is from DFT or beyond. ", "energies": "Final energies are single points by PySCF, in the def2-TZVPD basis with density fitting, in SMD's continuum of water at 25 °C, with SMD18's radii for Br and I and at least 2 Å for each metal. Elements past Kr have def2's scalar-relativistic core potentials, and there is no other relativity, no spin–orbit coupling and no counterpoise correction. The second continuum is C-PCM, with 1.2 times the van der Waals radii (1.32 Å for H, and at least 2.4 Å for metals) and no surface tensions. The values in a vacuum are on the same structures. There most ions with two or more negative charges don't bind their last electrons, which only the basis holds in. CCSD(T) is a composite estimate of its basis limit in a vacuum, with ωB97M-V's solvation energy added: Hartree–Fock in quadruple zeta, MP2's correlation extrapolated from triple and quadruple zeta (both by PySCF), and Psi4's DLPNO-CCSD(T) less its local MP2 in triple zeta, with its normal cut-offs, but for a tight one on pairs and looser ones on triples. The bases are jun-cc-pV(n+d)Z for H, B to F and Al to Cl, cc-pwCVnZ for the d block, and aug-cc-pwCVnZ less its highest diffuse shell for the heavier p block, with core potentials from Cu on. The d block's outer cores and the heavier p block's d shells are correlated, and other cores are frozen. On 14 small reactions of ours, the local approximation was 0.014 eV (0.6% of their mean size) from canonical CCSD(T) on average, and at most 0.04 eV (3%), and bound every complex a little too weakly.", "charges_and_bond_orders": "Charges, Wiberg's bond orders (both in intrinsic atomic orbitals) and frontier levels are ωB97M-V's in SMD. Atoms are numbered by their lines in that point's own structure, and angles are in degrees.", "free_energies": "A free energy adds to each method's energy the zero-point and thermal terms of a rigid rotor and harmonic oscillator, with Grimme's free-rotor entropy for soft modes, at 1 mol/L. Each state is the lowest arrangement that was found for it, with no symmetry number or entropy of conformers, so values are for one bond. Changes of conformer and of hydrogen bonds, the moves of protons away from an intermediate's centre or within the reactants' and products' complexes, and a metal's uptake of water are all taken to be fast.", "barriers_and_rates": "The barrier is the largest rise in free energy along the path, from the separate reactants, their complex, or any intermediate that is reached before that rise's top. B3LYP-D4, with estimated thermal terms, judges which minima off the path are so reached. But where such a minimum seemed deep enough to raise the barrier, and its way in lay within about 30 kJ/mol of that top, ωB97M-V at 25 °C settles it for all methods. Every method's barrier is along the path that is lowest by ωB97M-V, which needn't be its own lowest. Rates are Eyring's, with no tunnelling or recrossing. The continuum is that of pure water at 25 °C at every temperature, which is a rough stand-in for a hot or concentrated bath, and its own entropy is counted in the energy. Bringing molecules together costs a gas's entropy here, so a barrier from the separate reactants probably grows too fast with temperature, by roughly 15 kJ/mol in 100 K, and these rates give no reliable activation energy."}, "known_errors": "These calculations missed their check against measurements, in every method. On 31 measured rates of molecules in water, ωB97M-V's barriers are 13 kJ/mol (17%) off on average, which is over a hundredfold in rate. It orders 49 of 53 clearly different pairs of molecules' rates rightly, but its differences are about as far off as the measured ones are large. Against 19 etch rates of Si, Ge and their compounds, each taken as one site's barrier, it's 27 kJ/mol (30%) off, and orders only 16 of 21 clear pairs rightly, so it doesn't predict selectivities. Its 22 activation energies are 30 kJ/mol (51%) too low on average. No molecule tested an oxidation, fluoride's attack on Si, or any bond of Si or Ge but Si–O, and nothing tested HfO₂, ZrO₂, a low-k film or any III–V compound but AlN. For Si–Si and Si–H bonds, ωB97M-V's barriers are 4 kJ/mol (5%) off on average against five etch rates of silicon, in baths with no oxidant. Water's own path also runs in such a bath, so a barrier above water's doesn't mean that this etchant slows the step. In our own tests, three new searches in place of the one, with an earlier and less thorough way of following them up, moved 102 barriers by 4 kJ/mol (6%) on average, 13 of them by over 10, and by at most 26. Converging and vibrating the structures again in a triple-zeta basis on every atom moved 21 smaller cases' barriers by 1.2 kJ/mol (1.4%) on average, and by at most 4. The forces leave out the grid's response. Adding it, on a finer grid, moved 34 structures' free energies by 0.3 kJ/mol on average (0.4% of a typical barrier), and by at most 3.", "separate_reactants": {"about": "The zero of every level is the cluster alone at 1 mol/L, and the etchant together with its waters at 1 mol/L, each in the continuum.", "cluster": {"centre": "Si2", "centre's_charge": 0.93, "centre's_neighbours": [{"atoms": "Si2–H4", "group": "H, which leaves", "length_ang": 1.483, "bond_order": 0.92, "charge": -0.16}, {"atoms": "Si2–F1", "group": "F", "length_ang": 1.64, "bond_order": 0.6, "charge": -0.6, "hydrogen_bonds_accepted": 0, "angle_from_the_leaving_atom": 106}, {"atoms": "Si2–Si3", "group": "SiH₃", "length_ang": 2.348, "bond_order": 0.98, "charge": 0.37, "angle_from_the_leaving_atom": 113}, {"atoms": "Si2–H5", "group": "H", "length_ang": 1.483, "bond_order": 0.92, "charge": -0.16, "angle_from_the_leaving_atom": 110}], "highest_filled_eV": -10.294, "lowest_empty_eV": 0.876}, "etchant_with_its_waters": {"molecules": "OH⁻ + 3 H₂O", "highest_filled_eV": -9.85}}, "mechanism": "associative: the centre takes a new group, and the bond breaks afterwards", "lowest_path_found": [{"point": "held point 1", "what": "No lower saddle was found for this part, in which Si2–O5 forms and H16 moves from O5 to O8. In its place this is the structure relaxed with Si2–O5 held apart, from which DFT falls to the bonded side when it's let go.", "force_left_on_that_bond_eV_per_ang": 0.08, "free_energy_at_25_C_kJ_per_mol": {"ωB97M-V": 29.1, "PBE0-D3(BJ)": 30.0, "r²SCAN-D4": 28.4, "LC-ωPBE-D3(BJ)": 30.4, "CCSD(T)": 31.6, "ωB97M-V in C-PCM": 33.9}, "energy_without_thermal_terms_by_ωB97M-V_kJ_per_mol": -21.0, "centre": "Si2", "centre's_charge": 0.91, "centre's_neighbours": [{"atoms": "Si2–H4", "group": "H, which leaves", "length_ang": 1.48, "bond_order": 0.92, "charge": -0.16}, {"atoms": "Si2–F1", "group": "F", "length_ang": 1.647, "bond_order": 0.59, "charge": -0.6, "hydrogen_bonds_accepted": 0, "angle_from_the_leaving_atom": 105}, {"atoms": "Si2–Si3", "group": "SiH₃", "length_ang": 2.351, "bond_order": 0.98, "charge": 0.36, "angle_from_the_leaving_atom": 115}, {"atoms": "Si2–O5", "group": "OH₂", "length_ang": 3.367, "bond_order": 0.04, "charge": -0.87, "hydrogen_bonds_accepted": 0, "angle_from_the_leaving_atom": 71}, {"atoms": "Si2–H9", "group": "H", "length_ang": 1.481, "bond_order": 0.92, "charge": -0.16, "angle_from_the_leaving_atom": 111}], "other_imaginary_modes_counted_as_real_per_cm": ["20i"]}, {"point": "intermediate 1", "what": "an adduct", "molecules": "Si₂H₆OF⁻ + 3 H₂O", "free_energy_at_25_C_kJ_per_mol": {"ωB97M-V": -22.4, "PBE0-D3(BJ)": -14.4, "r²SCAN-D4": -17.0, "LC-ωPBE-D3(BJ)": -17.6, "CCSD(T)": -14.3, "ωB97M-V in C-PCM": -26.1}, "energy_without_thermal_terms_by_ωB97M-V_kJ_per_mol": -93.8, "centre": "Si2", "centre's_charge": 0.92, "centre's_neighbours": [{"atoms": "Si2–H4", "group": "H, which leaves", "length_ang": 1.486, "bond_order": 0.9, "charge": -0.2}, {"atoms": "Si2–F1", "group": "F", "length_ang": 1.867, "bond_order": 0.35, "charge": -0.68, "hydrogen_bonds_accepted": 1, "angle_from_the_leaving_atom": 86}, {"atoms": "Si2–Si3", "group": "SiH₃", "length_ang": 2.361, "bond_order": 0.94, "charge": 0.29, "angle_from_the_leaving_atom": 123}, {"atoms": "Si2–O5", "group": "OH", "length_ang": 1.808, "bond_order": 0.52, "charge": -0.92, "hydrogen_bonds_accepted": 1, "angle_from_the_leaving_atom": 89}, {"atoms": "Si2–H9", "group": "H", "length_ang": 1.491, "bond_order": 0.9, "charge": -0.2, "angle_from_the_leaving_atom": 119}]}, {"point": "held point 2", "what": "No clearly lower saddle was found for this part, in which Si2–H4 breaks. So B3LYP-D4 held that bond at a series of lengths, and relaxed each structure from its neighbour, starting from an arrangement that the learned potential had searched for. This is that scan's highest point.", "scan's_lengths_ang": [1.59, 1.73, 1.89, 2.05, 2.21, 2.37, 2.54, 2.69, 2.86, 3.02], "scan's_B3LYP-D4_energies_above_a_minimum_with_the_bond_whole_kJ_per_mol": [25.0, 27.6, 45.8, 52.3, 57.5, 61.4, 64.3, 66.5, 68.4, 70.1], "free_energy_at_25_C_kJ_per_mol": {"ωB97M-V": 19.9, "PBE0-D3(BJ)": 18.2, "r²SCAN-D4": 13.1, "LC-ωPBE-D3(BJ)": 25.3, "CCSD(T)": 29.6, "ωB97M-V in C-PCM": 19.3}, "energy_without_thermal_terms_by_ωB97M-V_kJ_per_mol": -26.9, "centre": "Si2", "centre's_charge": 1.28, "centre's_neighbours": [{"atoms": "Si2–H4", "group": "H, which leaves", "length_ang": 3.017, "bond_order": 0.05, "charge": -0.47}, {"atoms": "Si2–F1", "group": "F", "length_ang": 1.64, "bond_order": 0.59, "charge": -0.6, "hydrogen_bonds_accepted": 0, "angle_from_the_leaving_atom": 173}, {"atoms": "Si2–Si3", "group": "SiH₃", "length_ang": 2.35, "bond_order": 0.93, "charge": 0.3, "angle_from_the_leaving_atom": 67}, {"atoms": "Si2–O5", "group": "OH", "length_ang": 1.639, "bond_order": 0.78, "charge": -0.94, "hydrogen_bonds_accepted": 0, "angle_from_the_leaving_atom": 84}, {"atoms": "Si2–H9", "group": "H", "length_ang": 1.482, "bond_order": 0.86, "charge": -0.21, "angle_from_the_leaving_atom": 77}]}, {"point": "intermediate 2", "what": "an intermediate with the bond broken and a new group on the centre", "molecules": "Si₂H₅OF + H⁻ + 3 H₂O", "free_energy_at_25_C_kJ_per_mol": {"ωB97M-V": 17.2, "PBE0-D3(BJ)": 15.5, "r²SCAN-D4": 5.3, "LC-ωPBE-D3(BJ)": 24.8, "CCSD(T)": 24.2, "ωB97M-V in C-PCM": 12.6}, "energy_without_thermal_terms_by_ωB97M-V_kJ_per_mol": -31.3, "centre": "Si2", "centre's_charge": 1.27, "centre's_neighbours": [{"atoms": "Si2–H4", "group": "H, which leaves", "length_ang": 3.386, "bond_order": 0, "charge": -0.49}, {"atoms": "Si2–F1", "group": "F", "length_ang": 1.643, "bond_order": 0.58, "charge": -0.61, "hydrogen_bonds_accepted": 0, "angle_from_the_leaving_atom": 104}, {"atoms": "Si2–Si3", "group": "SiH₃", "length_ang": 2.354, "bond_order": 0.93, "charge": 0.3, "angle_from_the_leaving_atom": 82}, {"atoms": "Si2–O5", "group": "OH", "length_ang": 1.618, "bond_order": 0.87, "charge": -0.97, "hydrogen_bonds_accepted": 0, "angle_from_the_leaving_atom": 36}, {"atoms": "Si2–H9", "group": "H", "length_ang": 1.483, "bond_order": 0.88, "charge": -0.19, "angle_from_the_leaving_atom": 142}]}, {"point": "saddle 1", "what": "Between the two ends of its descents, H13 moves from O5 to H4.", "unstable_mode_per_cm": "636i", "that_mode_mostly_changes": ["H4–H13", "O5–H13"], "free_energy_at_25_C_kJ_per_mol": {"ωB97M-V": 14.4, "PBE0-D3(BJ)": 11.7, "r²SCAN-D4": 1.6, "LC-ωPBE-D3(BJ)": 21.8, "CCSD(T)": 21.1, "ωB97M-V in C-PCM": 10.3}, "energy_without_thermal_terms_by_ωB97M-V_kJ_per_mol": -30.3, "note": "By ωB97M-V, with the thermal terms, it lies under a neighbouring minimum, and so is no barrier from that side.", "centre": "Si2", "centre's_charge": 1.27, "centre's_neighbours": [{"atoms": "Si2–H4", "group": "H, which leaves", "length_ang": 3.331, "bond_order": 0, "charge": -0.46}, {"atoms": "Si2–F1", "group": "F", "length_ang": 1.645, "bond_order": 0.57, "charge": -0.61, "hydrogen_bonds_accepted": 0, "angle_from_the_leaving_atom": 107}, {"atoms": "Si2–Si3", "group": "SiH₃", "length_ang": 2.355, "bond_order": 0.93, "charge": 0.29, "angle_from_the_leaving_atom": 79}, {"atoms": "Si2–O5", "group": "OH", "length_ang": 1.615, "bond_order": 0.89, "charge": -0.98, "hydrogen_bonds_accepted": 0, "angle_from_the_leaving_atom": 37}, {"atoms": "Si2–H9", "group": "H", "length_ang": 1.484, "bond_order": 0.88, "charge": -0.2, "angle_from_the_leaving_atom": 142}], "other_changing_bonds": [{"atoms": "H4–H13", "length_ang": 1.145, "bond_order": 0.36}, {"atoms": "O5–H13", "length_ang": 1.122, "bond_order": 0.51}], "other_imaginary_modes_counted_as_real_per_cm": ["9i"]}, {"point": "the products' complex", "molecules": "Si₂H₄OF⁻ + H₂ + 3 H₂O", "free_energy_at_25_C_kJ_per_mol": {"ωB97M-V": -94.8, "PBE0-D3(BJ)": -86.5, "r²SCAN-D4": -100.0, "LC-ωPBE-D3(BJ)": -87.3, "CCSD(T)": -95.9, "ωB97M-V in C-PCM": -101.0}, "energy_without_thermal_terms_by_ωB97M-V_kJ_per_mol": -137.5, "centre": "Si2", "centre's_charge": 1.27, "centre's_neighbours": [{"atoms": "Si2–H4", "group": "H₂, which leaves", "length_ang": 3.776, "bond_order": 0, "charge": 0.0}, {"atoms": "Si2–F1", "group": "F", "length_ang": 1.656, "bond_order": 0.56, "charge": -0.62, "hydrogen_bonds_accepted": 0}, {"atoms": "Si2–Si3", "group": "SiH₃", "length_ang": 2.36, "bond_order": 0.91, "charge": 0.27}, {"atoms": "Si2–O5", "group": "O", "length_ang": 1.587, "bond_order": 1.0, "charge": -1.07, "hydrogen_bonds_accepted": 2}, {"atoms": "Si2–H9", "group": "H", "length_ang": 1.494, "bond_order": 0.84, "charge": -0.23}]}], "barrier": {"at_25_C_kJ_per_mol": {"ωB97M-V": 42.2, "PBE0-D3(BJ)": 32.6, "r²SCAN-D4": 30.2, "LC-ωPBE-D3(BJ)": 43.0, "CCSD(T)": 43.9, "ωB97M-V in C-PCM": 45.5}, "range_over_the_methods_kJ_per_mol": 15.3, "that_range_as_percent_of_ωB97M-V's_barrier": 36, "by_ωB97M-V_it_runs": "from intermediate 1 to held point 2", "its_parts_by_ωB97M-V_kJ_per_mol": {"energy_in_a_vacuum": 55.0, "the_continuum": 11.9, "zero_point_energy": -19.9, "thermal_enthalpy": 1.0, "minus_T_times_entropy": -5.8}, "the_same_rise_by_the_structures'_B3LYP-D4_kJ_per_mol": 45.4}, "rates": [{"celsius": 25, "barrier_by_ωB97M-V_kJ_per_mol": 42.2, "log10_of_the_rate_per_second_with_1_mol_per_L_of_etchant": {"ωB97M-V": 5.4, "PBE0-D3(BJ)": 7.1, "r²SCAN-D4": 7.5, "LC-ωPBE-D3(BJ)": 5.3, "CCSD(T)": 5.1, "ωB97M-V in C-PCM": 4.8}}, {"celsius": 80, "barrier_by_ωB97M-V_kJ_per_mol": 41.8, "log10_of_the_rate_per_second_with_1_mol_per_L_of_etchant": {"ωB97M-V": 6.7, "PBE0-D3(BJ)": 7.2, "r²SCAN-D4": 7.4, "LC-ωPBE-D3(BJ)": 6.6, "CCSD(T)": 6.4, "ωB97M-V in C-PCM": 6.2}}], "no_reactants'_complex": "By ωB97M-V at 25 °C, the lowest that was found lies above both the separate reactants and a saddle or held point that leads on from it, so it's left out, and the path starts from the separate reactants.", "another_path": {"mechanism": "associative: the centre takes a new group, and the bond breaks afterwards", "points": ["held point 1", "intermediate 1", {"point": "saddle 2", "what": "Between the two ends of its descents, Si2–H4 breaks, H16 moves from O7 to O8 and H18 moves from O8 to H4.", "unstable_mode_per_cm": "926i", "that_mode_mostly_changes": ["O8–H18", "H4–H18"], "free_energy_at_25_C_kJ_per_mol": {"ωB97M-V": 32.3, "PBE0-D3(BJ)": 26.5, "r²SCAN-D4": 14.2, "LC-ωPBE-D3(BJ)": 36.8, "CCSD(T)": 40.7, "ωB97M-V in C-PCM": 23.8}, "energy_without_thermal_terms_by_ωB97M-V_kJ_per_mol": -26.8, "centre": "Si2", "centre's_charge": 1.19, "centre's_neighbours": [{"atoms": "Si2–H4", "group": "H₂, which leaves", "length_ang": 2.042, "bond_order": 0.23, "charge": -0.3}, {"atoms": "Si2–F1", "group": "F", "length_ang": 1.676, "bond_order": 0.52, "charge": -0.64, "hydrogen_bonds_accepted": 0, "angle_from_the_leaving_atom": 176}, {"atoms": "Si2–Si3", "group": "SiH₃", "length_ang": 2.336, "bond_order": 0.93, "charge": 0.31, "angle_from_the_leaving_atom": 75}, {"atoms": "Si2–O7", "group": "OH", "length_ang": 1.664, "bond_order": 0.73, "charge": -0.92, "hydrogen_bonds_accepted": 1, "angle_from_the_leaving_atom": 87}, {"atoms": "Si2–H9", "group": "H", "length_ang": 1.482, "bond_order": 0.86, "charge": -0.2, "angle_from_the_leaving_atom": 80}], "other_changing_bonds": [{"atoms": "H4–H18", "length_ang": 0.99, "bond_order": 0.48}, {"atoms": "O8–H18", "length_ang": 1.271, "bond_order": 0.39}]}, "the products' complex"], "barrier_at_25_C_kJ_per_mol": {"ωB97M-V": 54.6, "PBE0-D3(BJ)": 40.9, "r²SCAN-D4": 31.2, "LC-ωPBE-D3(BJ)": 54.5, "CCSD(T)": 55.1, "ωB97M-V in C-PCM": 49.9}}, "net_reaction": {"about": "That bond's reaction with the neutral reagent, between separate molecules in the continuum with no explicit water, each at 1 mol/L but for water, which is pure. Against eight measured equilibria, ωB97M-V's net reactions are 28 kJ/mol (109%) too favourable for the four in which HF replaces a borate's OH, and 6 (47%) off on average for the rest.", "smiles": "F[SiH2][SiH3] + O >> O[SiH](F)[SiH3] + [H][H]", "free_energy_at_25_C_kJ_per_mol": {"ωB97M-V": -80.9, "PBE0-D3(BJ)": -73.8, "r²SCAN-D4": -86.4, "LC-ωPBE-D3(BJ)": -76.8, "CCSD(T)": -79.5, "ωB97M-V in C-PCM": -88.4}, "energy_without_thermal_terms_by_ωB97M-V_kJ_per_mol": -69.5}, "other_saddles_or_held_points": {"about": "These are the structures' own B3LYP-D4 energies, with no thermal terms, above the separate reactants. None is on the paths above.", "list": [{"between": ["intermediate 1", "an adduct"], "is_a_saddle": true, "energy_kJ_per_mol": -30.5, "changing_bonds_ang": ["O–H 1.03", "O–H 1.18", "O–H 1.54", "O–H 1.26"]}, {"between": ["the reactants' complex", "an adduct"], "is_a_saddle": false, "energy_kJ_per_mol": -15.8, "changing_bonds_ang": ["Si–O 3.37"]}]}, "starts_in_the_search": 9208, "doubts": ["Some of these results are doubtful; see the notes after them."], "series": ["Si(SiH₃)–H, with H or F on the centre, in which what changes is the number of F groups on the centre", "SiH(SiH₃)F–H with each etchant"], "structures_ang": {"the separate cluster": ["F 0.768 0.328 -2.106", "Si 0.997 -0.154 -0.556", "Si -1.007 0.138 0.632", "H 2.106 0.674 -0.023", "H 1.417 -1.574 -0.622", "H -2.090 -0.667 0.011", "H -0.794 -0.316 2.031", "H -1.397 1.571 0.634"], "held point 1": ["F -2.394 -2.679 1.430", "Si -1.086 -1.679 1.392", "Si -0.109 -1.951 -0.729", "H -1.620 -0.325 1.657", "O 1.479 0.468 1.773", "O 1.905 1.666 -2.089", "O -1.978 1.438 -0.918", "O 0.380 2.032 0.003", "H -0.219 -2.127 2.506", "H -1.125 -1.707 -1.784", "H 1.035 -1.026 -0.918", "H 0.377 -3.351 -0.853", "H 2.091 -0.086 1.268", "H 1.316 1.819 -1.274", "H 2.005 0.704 -2.138", "H 1.056 1.086 1.082", "H -2.480 1.081 -0.171", "H 0.434 2.954 0.293", "H -1.068 1.683 -0.528"], "intermediate 1": ["F -1.922 0.327 -1.627", "Si -1.645 -0.013 0.188", "Si -0.235 1.880 0.119", "H -1.194 -1.365 -0.230", "O -1.291 -0.472 1.901", "O 2.040 -1.352 -0.873", "O 1.313 -1.130 1.790", "O 0.218 -0.754 -2.956", "H -3.100 0.227 0.406", "H 0.938 1.669 -0.778", "H 0.322 2.279 1.447", "H -0.948 3.079 -0.414", "H -1.476 0.220 2.553", "H 1.759 -1.243 0.069", "H 2.791 -0.749 -0.976", "H 0.355 -0.876 1.910", "H 1.817 -0.417 2.209", "H -0.570 -0.357 -2.525", "H 0.829 -0.953 -2.213"], "held point 2": ["F -1.940 1.875 -2.439", "Si -1.247 0.886 -1.329", "Si 0.742 1.916 -0.618", "H 0.157 -0.620 0.876", "O -1.025 -0.504 -2.169", "O 2.078 -0.309 2.437", "O 0.629 -2.184 -0.915", "O -1.976 -1.538 1.810", "H -2.296 0.754 -0.290", "H 0.661 2.313 0.810", "H 0.962 3.159 -1.417", "H 1.916 1.036 -0.834", "H -0.388 -1.178 -1.797", "H 1.304 -0.432 1.807", "H 2.147 0.653 2.539", "H 1.556 -2.068 -1.175", "H 0.507 -1.577 -0.104", "H -1.121 -1.167 1.434", "H -2.666 -1.015 1.374"], "intermediate 2": ["F -0.374 -2.420 1.068", "Si -1.046 -1.071 1.723", "Si -3.032 -0.681 0.521", "H 0.079 1.441 -0.249", "O 0.002 0.161 1.654", "O 0.382 -0.536 -1.819", "O 2.544 1.992 0.024", "O 3.077 -0.603 -0.978", "H -1.275 -1.438 3.142", "H -3.674 0.571 1.002", "H -2.764 -0.550 -0.935", "H -3.986 -1.804 0.725", "H 0.036 0.771 0.753", "H 0.269 -0.218 -2.727", "H 0.224 0.269 -1.248", "H 2.756 2.689 -0.616", "H 1.564 1.832 -0.092", "H 3.045 0.305 -0.604", "H 2.172 -0.709 -1.344"], "saddle 1": ["F -0.657 -2.585 1.318", "Si -1.225 -1.135 1.848", "Si -3.032 -0.599 0.436", "H 0.167 1.214 -0.060", "O -0.046 -0.031 1.823", "O 0.554 -0.756 -1.642", "O 2.569 2.022 0.039", "O 3.314 -0.153 -1.608", "H -1.632 -1.410 3.248", "H -3.517 0.776 0.731", "H -2.638 -0.666 -0.995", "H -4.159 -1.547 0.655", "H 0.071 0.588 0.894", "H 0.095 -0.556 -2.472", "H 0.359 0.023 -1.053", "H 2.586 2.887 -0.399", "H 1.609 1.748 0.015", "H 3.192 0.649 -1.054", "H 2.391 -0.469 -1.723"], "the products' complex": ["F 1.615 1.641 -2.506", "Si 0.892 1.264 -1.065", "Si -1.124 2.492 -1.079", "H -0.146 0.635 2.511", "O 0.668 -0.301 -0.929", "O -1.658 -1.401 -0.368", "O -0.257 -3.198 1.293", "O 2.117 -1.830 0.645", "H 1.862 1.822 -0.076", "H -0.896 3.953 -1.260", "H -2.018 2.034 -2.180", "H -1.861 2.309 0.202", "H -0.849 -2.626 0.754", "H -2.148 -0.762 0.172", "H -0.795 -0.937 -0.601", "H -0.051 0.178 1.910", "H 0.626 -2.789 1.150", "H 1.604 -1.204 0.044", "H 2.421 -1.279 1.380"], "saddle 2": ["F 0.001 2.534 -2.004", "Si 0.147 0.886 -1.736", "Si -2.032 0.251 -1.180", "H 0.220 -1.141 -1.502", "O 0.003 1.717 1.972", "O 0.029 -1.014 2.649", "O 1.254 0.993 -0.498", "O 1.375 -1.487 0.401", "H 0.688 0.491 -3.058", "H -2.529 -0.707 -2.207", "H -3.015 1.373 -1.105", "H -2.041 -0.439 0.137", "H 0.460 1.629 1.111", "H 0.574 -1.276 1.852", "H 0.592 -1.204 3.414", "H 1.499 0.116 -0.089", "H -0.032 0.788 2.296", "H 0.719 -1.386 -0.682", "H 2.086 -2.123 0.231"]}, "notes_on_the_results": {"doubts": ["Another path's highest level is nearly as low, and its barrier differs by over 10 kJ/mol. Which of the two is taken is uncertain.", "The highest point of the climb is held point 2, and no saddle, so the barrier is only a rough one."]}, "run_times": ["search by a learned potential (OrbMol-v2) plus a model of solvation, 4 runs (11 to 19 atoms): 147 to 1,249 s each on 16 vCPUs (AMD EPYC, Intel Xeon).", "convergence of saddles, with the descents to their ends, by B3LYP-D4 in C-PCM water, in PySCF, 6 runs (19 atoms): 225 to 435 s each on 8 vCPUs (AMD EPYC, Intel Xeon).", "relaxation of the lowest candidates by B3LYP-D4 in C-PCM water, in PySCF, 4 runs (19 atoms): 190 to 302 s each on 8 vCPUs (AMD EPYC, Intel Xeon).", "vibrations by B3LYP-D4 in C-PCM water, in PySCF, 9 runs (19 atoms): 193 to 301 s each on 16 vCPUs (AMD EPYC, Intel Xeon).", "def2-TZVPD single points in PySCF, in four functionals in SMD water, and in ωB97M-V also in C-PCM and a vacuum, 14 runs (2 to 19 atoms): 5 to 338 s each on 4 vCPUs (AMD EPYC).", "relaxed scan of a bond by B3LYP-D4 in C-PCM water, in PySCF (19 atoms): 1,060 s on 8 vCPUs (AMD EPYC).", "search by a learned potential (OrbMol-v2) plus a model of solvation, 4 runs (2 to 9 atoms): 10 to 238 s each on 4 vCPUs (AMD EPYC).", "relaxation of the lowest candidates by B3LYP-D4 in C-PCM water, in PySCF, 5 runs (2 to 11 atoms): 12 to 108 s each on 4 vCPUs (AMD EPYC).", "vibrations by B3LYP-D4 in C-PCM water, in PySCF, 5 runs (2 to 11 atoms): 4 to 101 s each on 4 vCPUs (AMD EPYC)."]}